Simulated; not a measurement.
{"formula": "ZnNiVO4", "space_group": "Imma", "property": "Bader charges", "method": {"name": "r²SCAN+U (U = 2.4 eV on Ni and 1 eV on V), with Bader's analysis of the density", "program": "our DFT code", "known_error": "In our tests on over 100 crystals, our DFT code's and VASP's mean charges of an element differed by 0.01 e in the median, and by about 0.3 e at most, in perchlorates, where our DFT code's match a calculation with all the electrons."}, "notes": ["A Bader charge is not an oxidation state: in a salt it's usually smaller, and in an alloy it also counts how the atoms share the space.", "Our own script averages the atoms' charges, and gives any maximum of the density on a bond between two like atoms of a non-metal or metalloid to those atoms.", "The remaining notes are on the crystal's structure and ground state.", "In our tests on oxides, the gap in r²SCAN with a U missed measured ones by 0.5 eV on average, and was about as often too wide as too narrow.", "r²SCAN+U can choose the wrong magnetic order, or give one to a crystal that really has none."], "values": {"mean_charges_e": {"Zn": 1.36, "Ni": 1.33, "V": 2.21, "O": -1.22}, "mean_basin_volumes_Å3": {"Zn": 10.6, "Ni": 8.6, "V": 6.8, "O": 11.7}}, "structure": {"cell": {"a": 5.912, "b": 5.967, "c": 8.238}, "sites": [["Zn", "4e", 0, 0.25, 0.6306], ["Ni", "4c", 0.25, 0.25, 0.25], ["V", "4a", 0, 0, 0], ["O", "8h", 0, 0.0138, 0.2269], ["O", "8i", 0.2223, 0.25, 0.9986]], "relaxed_in": "r²SCAN+U (U = 2.4 eV on Ni and 1 eV on V)", "starting_structure": "a calculated one from the Alexandria database"}, "ground_state": {"method": "r²SCAN+U", "program": "our DFT code", "energy_above_hull_meV_per_atom": 0, "magnetic_order": "ferromagnetic"}, "run_times": {"this_property": ["Our DFT code, r²SCAN+U single point with Bader charges (14 atoms, 384 k-points, spin-polarised): 24 s on 16 vCPUs (AMD EPYC)."]}}